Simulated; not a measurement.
{"what": "The passage of one Hf atom through monolayer 1T-HfS₂ with two S vacancies, one in each face and as close as they can be.", "series": ["Metals through monolayer 1T-HfS₂ with two S vacancies, one in each face and as close as they can be (the metal changes)", "Hf through openings in monolayer 1T-HfS₂ (the opening changes)", "Hf through sheets with two chalcogen vacancies, one in each face and as close as they can be (the sheet changes)"], "method": "Plane-wave PAW DFT in our DFT code, with a smooth cutoff about 330 eV, Gaussian smearing of 0.01 eV, a dipole correction and a search for lower electronic states at each minimum and top. Structures, and every value that names no other method, are from r²SCAN+rVV10 on Γ alone, at its own lattice constant. The values of HSE06+rVV10, rev-vdW-DF2, RPBE are single points at those structures, and not their own minima or saddles. HSE06's rVV10 has our DFT code's own fitted damping. RPBE has no dispersion. Each value under energies includes the change that r²SCAN+rVV10 gave on a Γ-centred 3×3 k-mesh. The periodic cell is neutral, with one guest, and the sheet free-standing, with no substrate, metal film or field. Energies are static, with no zero-point or thermal terms, and with collinear spin and no spin–orbit coupling.", "search": "The learned potential PET-MAD-S 1.6 proposed the structures: it dropped the atom on up to ten spots of each face (or of one, where they're alike) and put it at 16 random places in the sheet, all within 3.4 Å of the defect's middle, and relaxed 15 ways through, of which 3 had their minima relaxed in DFT. The minima and tops given here were then relaxed in r²SCAN+rVV10, with every atom free and the cell fixed, the tops by a climbing elastic band. The atom was also dropped into the widest channel in r²SCAN+rVV10 itself. The path is the lowest over all those hops, which may be joined through copies by symmetry. Hops that looked far lower than the highest weren't climbed. No path was tried on which the atom stays behind in place of one of the sheet's, so a lower route may exist. Bands were split at their relaxed dips, which then count as stops.", "lab_check": "The barriers are unchecked, as we found no measured one for a metal's passage through a known opening. Against related measurements, mostly on supported sheets or bulk crystals, r²SCAN+rVV10 missed two of our marks. Taking a top under the free atom's energy plus 0.3 eV as passable, it gave 4 of 5 reported outcomes (3 of them inferred with DFT's help), but not the only one that was blocked, Au at bilayer silica. For K on graphene it gave a binding 46% (0.46 eV) stronger, and a height just over 7% lower, than those on graphite, against marks of 25% and 7%. It met our marks on 6 bond lengths in graphene's holes (1.2% off on average; 4 are EXAFS fits of N-doped carbon powders) and on adatoms' sites and magnetism (5 of 6 right, but not Co's site).", "known_errors": "The search can miss a lower path or minimum. A second one, with other random starts and twice the effort, moved 5 of 58 random cases' barriers by over 0.1 eV: one down by 0.4 eV (53%), and four up by 8 to 14%. Another learned potential led DFT to a barrier over 0.1 eV lower in 2 of 27 (by 4 to 5%), and to such a deeper minimum in 1 of 28 (by 7% of its binding). Cells about twice as large moved 10 barriers by 0.05 eV on average (1.5% of their mean, but 45% of the smallest), and their binding energies by up to 7%, though the cases that depend most on the k-mesh weren't among them. In 4 cases VASP, on the same structures, differed by up to 0.02 eV in the barrier (at most 8%) and up to 0.13 eV in the binding energy (29% of that one).", "definitions": "A minimum counts if the guest has pulled none of the sheet's atoms from its place and lies within 4.2 Å of the defect's axis, or else only where no other was found. A landing is the lowest such one that an atom dropped from that side relaxed into, which can lie within the sheet, or at which the proposed paths stopped at over 1.9 Å from the middle on that side, if the way from there has the same top. A barrier is the path's top over that landing, so it leaves out the energy to get away again afterwards. The binding energy is the free atom's and the empty sheet's, less that of the deepest minimum that counts, which needn't lie on the path. A height is over the sheet's middle plane, as that lies about the atom. The solid metal is hcp Hf. A stop at which one of the sheet's atoms has crossed to the other face is no landing.", "empty_sheet": {"cell": "Hf16S30", "unstrained_lattice_constant_A": 3.633, "faces_are_alike": true, "widest_straight_channel_radius_to_the_nuclei_A": 2.2, "cell_moment_muB": {"r²SCAN+rVV10": 2.0, "HSE06+rVV10": 2.0, "rev-vdW-DF2": 2.0, "RPBE": 2.0}, "about_the_moments": "On the finer k-mesh r²SCAN+rVV10 gives the cell 1.78 μB, so these moments, and the splitting of any levels, come partly from the coarser one.", "highest_filled_and_lowest_empty_level_from_the_upper_vacuum_eV": {"r²SCAN+rVV10": [-5.05, -4.95], "HSE06+rVV10": [-5.07, -4.81]}, "about": "This is the lowest form that was found from starts near the plain cut. One whose atoms have hopped to other sites could be lower.", "largest_move_as_the_opening_relaxed_A": 0.38}, "free_atom_moment_muB": {"r²SCAN+rVV10": 2.0, "HSE06+rVV10": 2.0, "rev-vdW-DF2": 2.0, "RPBE": 2.0}, "outcome": "A trap lies on the path, out of which the atom has to climb about 2.2 eV in r²SCAN+rVV10, more than the barrier from above. In r²SCAN+rVV10 the cell's moment is 2 μB at the upper landing and 0 at the top, so the barrier assumes that the spin changes freely on the way. In its deepest minimum the guest has opened a bond of the sheet, and pushed one Hf 3.0 Å from its site. That minimum still counts, as each atom keeps at least half of its bonds.", "energies": {"barrier_from_above_eV": {"r²SCAN+rVV10": 1.8, "HSE06+rVV10": 1.85, "rev-vdW-DF2": 1.55, "RPBE": 1.61}, "binding_energy_eV": {"r²SCAN+rVV10": 5.6, "HSE06+rVV10": 5.81, "rev-vdW-DF2": 5.53, "RPBE": 4.81}, "top_over_the_free_atom_eV": {"r²SCAN+rVV10": -3.64, "HSE06+rVV10": -3.67, "rev-vdW-DF2": -3.73, "RPBE": -3.01}, "top_over_the_deepest_minimum_eV": {"r²SCAN+rVV10": 1.96, "HSE06+rVV10": 2.13, "rev-vdW-DF2": 1.79, "RPBE": 1.8}, "deepest_minimum_over_the_solid_metal_eV": {"r²SCAN+rVV10": 1.09}, "top_over_the_solid_metal_eV": {"r²SCAN+rVV10": 3.05}, "deepest_minimum_over_an_adatom_on_the_perfect_sheet_eV": {"r²SCAN+rVV10": -0.82, "HSE06+rVV10": -1.13, "rev-vdW-DF2": -0.61, "RPBE": -0.62}, "top_over_an_adatom_on_the_perfect_sheet_eV": {"r²SCAN+rVV10": 1.13, "HSE06+rVV10": 1.0, "rev-vdW-DF2": 1.18, "RPBE": 1.18}}, "agreement": {"barrier_from_above": "The 4 functionals span 0.30 eV (17% of r²SCAN+rVV10's value), and agree on the sign.", "binding_energy": "The 4 functionals span 1.00 eV (18% of r²SCAN+rVV10's value), and agree on the sign.", "top_over_the_free_atom": "The 4 functionals span 0.72 eV (20% of r²SCAN+rVV10's value), and agree on the sign."}, "landing_from_above": {"height_A": 1.97, "nearest_neighbours_A": {"S": [2.44, 2.44], "Hf": [2.92, 2.92, 3.25]}, "guest_hirshfeld_moment_muB": 0.28, "guest_bader_charge_e": 0.65, "largest_move_of_a_sheet_atom_A": 0.24, "cell_moment_muB": {"r²SCAN+rVV10": 2.0, "HSE06+rVV10": 2.0, "rev-vdW-DF2": 2.0, "RPBE": 2.0}, "about_the_moments": "On the finer k-mesh r²SCAN+rVV10 gives the cell 1.56 μB, so these moments, and the splitting of any levels, come partly from the coarser one.", "highest_filled_and_lowest_empty_level_from_the_upper_vacuum_eV": {"r²SCAN+rVV10": [-4.67, -4.5], "HSE06+rVV10": [-4.7, -4.35]}}, "deepest_minimum": {"height_A": -0.0, "nearest_neighbours_A": {"S": [2.43, 2.52, 2.54, 2.59], "Hf": [3.06, 3.38, 3.39, 3.58]}, "guest_hirshfeld_moment_muB": 0.02, "guest_bader_charge_e": 1.53, "sheet_bonds_opened": ["Hf–S from 2.39 to 3.95 Å", "Hf–S from 2.46 to 5.23 Å"], "sheet_bonds_made": ["Hf–S from 4.19 to 2.38 Å"], "largest_move_of_a_sheet_atom_A": 3.01, "cell_moment_muB": {"r²SCAN+rVV10": 0.0, "HSE06+rVV10": 0.0, "rev-vdW-DF2": 0.0, "RPBE": 0.0}, "highest_filled_and_lowest_empty_level_from_the_upper_vacuum_eV": {"r²SCAN+rVV10": [-4.61, -4.02], "HSE06+rVV10": [-4.71, -3.87]}}, "top_of_the_path": {"height_A": -1.2, "nearest_neighbours_A": {"S": [2.4, 2.5, 2.55], "Hf": [2.99, 3.27, 3.47]}, "guest_hirshfeld_moment_muB": 0.42, "guest_bader_charge_e": 1.33, "sheet_bonds_opened": ["Hf–S from 2.61 to 4.39 Å", "Hf–S from 2.49 to 4.69 Å"], "sheet_bonds_made": ["Hf–S from 4.55 to 2.59 Å", "Hf–S from 4.24 to 2.77 Å"], "largest_move_of_a_sheet_atom_A": 1.8, "cell_moment_muB": {"r²SCAN+rVV10": 0.0, "HSE06+rVV10": 0.0, "rev-vdW-DF2": 0.0, "RPBE": 0.0}, "about_the_moments": "On the finer k-mesh r²SCAN+rVV10 gives the cell 0.49 μB, so these moments, and the splitting of any levels, come partly from the coarser one.", "highest_filled_and_lowest_empty_level_from_the_upper_vacuum_eV": {"r²SCAN+rVV10": [-4.91, -4.75], "HSE06+rVV10": [-4.99, -4.61]}, "energy_of_bending_the_sheet_alone_eV": 3.14}, "lower_minimum_away_from_the_opening": {"under_the_deepest_that_counts_eV": 0.11, "height_A": 2.42, "from_the_axis_A": 4.56, "nearest_neighbours_A": {"S": [2.39, 2.4, 2.4], "Hf": [3.05, 3.08, 3.16]}}, "path": {"about": "From above to below, in r²SCAN+rVV10, without the finer mesh. Energies count from the landing from above, and the images' include the smearing's entropy.", "steps": [{"minimum_eV": 0.0, "height_A": 1.97, "nearest_neighbours_A": {"S": [2.44, 2.44], "Hf": [2.92, 2.92, 3.25]}}, {"hop": "climbed", "top_eV": 1.51, "images_height_A": [1.97, 2.05, 2.07, 2.32, 1.96, 1.63], "images_eV": [0.0, 0.69, 1.51, 1.26, 1.17, 0.89], "images_cell_moment_muB": [2.0, 2.0, 2.0, 2.0, 2.0, 0.0]}, {"minimum_eV": 0.89, "height_A": 1.63, "nearest_neighbours_A": {"S": [2.42, 2.42, 2.52], "Hf": [2.75, 3.26, 3.26, 3.69, 3.7]}}, {"hop": "climbed", "top_eV": 1.25, "images_height_A": [1.63, 2.0, 2.32, 2.63, 2.35], "images_eV": [0.89, 1.21, 1.25, 1.03, 1.08], "images_cell_moment_muB": [0.0, 2.0, 2.0, 2.0, 2.0]}, {"minimum_eV": 1.08, "height_A": 2.35, "nearest_neighbours_A": {"S": [2.38, 2.43, 2.43], "Hf": [2.74]}}, {"hop": "climbed", "top_eV": 1.21, "images_height_A": [2.35, 2.22, 2.28, 2.4, 2.42], "images_eV": [1.08, 1.21, 0.57, -0.23, -0.47], "images_cell_moment_muB": [2.0, 0.0, 0.0, 0.0, 0.0]}, {"minimum_eV": -0.47, "height_A": 2.42, "nearest_neighbours_A": {"S": [2.39, 2.4, 2.4], "Hf": [3.05, 3.08, 3.16]}}, {"hop": "climbed", "top_eV": 0.86, "images_height_A": [2.42, 1.93, 1.48, 1.46, 1.44, 1.45, 1.45], "images_eV": [-0.47, 0.59, 0.58, 0.68, 0.79, 0.86, 0.8], "images_cell_moment_muB": [0.0, 0.0, 0.0, 0.0, 2.0, 2.0, 2.0]}, {"minimum_eV": 0.8, "height_A": 1.45, "nearest_neighbours_A": {"S": [2.46, 2.55, 2.57, 2.71], "Hf": [2.86, 2.99, 3.27]}}, {"hop": "climbed", "top_eV": 1.16, "images_height_A": [1.45, 1.45, 1.26, 0.98, 0.66, 0.32, 0.25, 0.14], "images_eV": [0.8, 0.95, 1.07, 1.1, 1.17, 1.0, 0.73, 0.63], "images_cell_moment_muB": [2.0, 2.0, 2.0, 0.0, 0.0, 0.0, 0.0, 0.0]}, {"minimum_eV": 0.63, "height_A": 0.14, "nearest_neighbours_A": {"S": [2.42, 2.47, 2.5, 2.55], "Hf": [3.12, 3.29, 3.4, 3.55]}}, {"hop": "climbed", "top_eV": 1.74, "images_height_A": [0.14, -0.14, -0.38, -1.2, -1.44, -1.39, -1.38], "images_eV": [0.63, 0.87, 0.99, 1.74, 1.26, 1.21, 1.07], "images_cell_moment_muB": [0.0, 0.0, 0.0, 0.0, 2.0, 2.0, 2.0]}, {"minimum_eV": 1.07, "height_A": -1.38, "nearest_neighbours_A": {"S": [2.41, 2.58, 2.6, 2.69], "Hf": [2.81, 3.1, 3.43]}}, {"hop": "climbed", "top_eV": 1.32, "images_height_A": [-1.38, -1.44, -1.61, -1.75, -1.81, -1.85], "images_eV": [1.07, 1.19, 1.32, 1.12, 0.57, 0.43], "images_cell_moment_muB": [2.0, 2.0, 2.0, 2.0, 0.0, 0.0]}, {"minimum_eV": 0.43, "height_A": -1.85, "nearest_neighbours_A": {"S": [2.5, 2.51, 2.62], "Hf": [2.9, 2.9, 3.57, 3.63]}}, {"hop": "climbed", "top_eV": 1.32, "images_height_A": [-1.85, -1.8, -1.72, -1.6, -1.51, -1.46, -1.49, -1.84, -2.31], "images_eV": [0.43, 0.61, 1.19, 1.32, 0.83, 0.63, 0.63, 0.72, 0.06], "images_cell_moment_muB": [0.0, 0.0, 0.0, 0.0, 2.0, 0.0, 0.0, 0.0, 0.0]}, {"minimum_eV": 0.06, "height_A": -2.31, "nearest_neighbours_A": {"S": [2.42, 2.43], "Hf": [2.86, 2.95, 3.32]}}, {"hop": "not climbed, as it looked far lower than the highest"}, {"minimum_eV": 0.0, "height_A": -1.97, "nearest_neighbours_A": {"S": [2.44, 2.44], "Hf": [2.92, 2.92, 3.25]}}], "crosses_this_far_from_the_axis_A": 3.3, "higher_paths_tops_eV": [1.77]}, "structures": {"about": "Cartesian positions in Å, from r²SCAN+rVV10, of the guest and of 24 of the sheet's atoms about its way.", "cell": [[14.533, 0.0, 0.0], [-7.267, 12.586, 0.0], [0.0, 0.0, 17.0]], "empty": ["Hf -1.06 1.83 0.00", "Hf -2.77 4.80 0.00", "S -0.89 3.70 1.48", "S -2.76 2.62 -1.48", "Hf 1.06 -1.83 0.00", "S 2.75 -2.62 1.48", "S 0.89 -3.70 -1.48", "Hf 2.98 1.72 -0.24", "S 2.60 -0.50 -1.38", "S 0.87 2.50 -1.38", "S -6.36 0.50 1.50", "Hf -4.59 -4.79 -0.04", "S -2.75 -5.76 1.50", "Hf -6.44 -1.58 -0.04", "S -4.68 -2.70 1.57", "Hf -4.57 1.57 0.05", "S -2.60 0.50 1.38", "S -4.49 -0.56 -1.36", "S -4.53 3.67 1.47", "Hf -0.92 -4.74 0.05", "S 0.92 -5.75 1.47", "Hf -2.97 -1.72 0.24", "S -0.87 -2.50 1.38", "S -2.73 -3.61 -1.36"], "landing_from_above": ["Hf -0.44 -0.25 1.94", "Hf -0.96 1.70 -0.17", "Hf -2.77 4.73 0.00", "S -0.87 3.58 1.39", "S -2.82 2.63 -1.49", "Hf 0.99 -1.68 -0.17", "S 2.66 -2.54 1.39", "S 0.86 -3.76 -1.49", "Hf 2.85 1.65 -0.15", "S 2.69 -0.50 -1.50", "S 0.91 2.58 -1.50", "S -6.37 0.50 1.50", "Hf -4.54 -4.72 0.01", "S -2.75 -5.76 1.50", "Hf -6.36 -1.57 0.01", "S -4.57 -2.64 1.57", "Hf -4.51 1.55 0.04", "S -2.68 0.59 1.49", "S -4.48 -0.56 -1.38", "S -4.52 3.68 1.48", "Hf -0.91 -4.68 0.05", "S 0.93 -5.76 1.48", "Hf -2.82 -1.63 0.20", "S -0.82 -2.62 1.50", "S -2.72 -3.60 -1.38"], "deepest_minimum": ["Hf -1.05 1.67 -0.01", "Hf -2.70 2.63 2.39", "Hf -2.71 4.63 0.01", "S -0.76 3.70 1.49", "S -2.69 2.56 -1.56", "Hf 0.99 -1.74 -0.06", "S 2.74 -2.60 1.38", "S 0.93 -3.68 -1.50", "Hf 2.94 1.68 -0.32", "S 2.65 -0.54 -1.47", "S 0.86 2.48 -1.44", "S -6.32 0.49 1.44", "Hf -4.55 -4.77 -0.11", "S -2.72 -5.78 1.38", "Hf -6.32 -1.59 -0.07", "S -4.55 -2.66 1.44", "Hf -4.43 1.60 0.04", "S -2.67 0.39 1.56", "S -4.45 -0.54 -1.44", "S -4.62 3.73 1.52", "Hf -0.88 -4.75 -0.03", "S 0.94 -5.76 1.41", "Hf -2.79 -1.62 0.08", "S -0.83 -2.61 1.38", "S -2.67 -3.61 -1.45"], "top_of_the_path": ["Hf -2.71 -1.02 -1.12", "Hf -1.16 1.77 -0.41", "Hf -2.79 4.82 -0.19", "S -1.03 3.54 1.23", "S -2.82 2.82 -1.84", "Hf 0.89 -1.98 0.65", "S 2.95 -2.74 1.72", "S 0.90 -3.59 -1.17", "Hf 2.88 1.86 -0.13", "S 2.25 -0.47 -0.89", "S 0.87 2.58 -1.50", "S -6.25 0.64 1.15", "Hf -4.74 -4.62 0.03", "S -2.82 -5.47 1.52", "Hf -6.52 -1.56 -0.18", "S -4.86 -2.43 1.44", "Hf -4.74 1.74 -0.55", "S -1.17 -0.42 0.81", "S -4.88 -0.42 -1.95", "S -4.49 3.52 1.17", "Hf -0.67 -4.87 0.28", "S 1.17 -6.02 1.62", "Hf -2.43 -2.74 1.31", "S -0.29 -3.28 2.39", "S -2.59 -3.51 -1.10"]}, "run_times": ["relaxation with r²SCAN+rVV10 in our DFT code (3 atoms): 8 s on 8 vCPUs (AMD EPYC).", "starting structures, relaxed by the learned potential PET-MAD-S 1.6 (46 atoms): 45 s on 4 vCPUs (AMD EPYC).", "r²SCAN+rVV10 relaxations in our DFT code, with searches for lower electronic states, 36 runs (46 to 47 atoms): 155 to 3,731 s each on 16 vCPUs (AMD EPYC, Intel Xeon).", "a search for resting places and paths, by the learned potential PET-MAD-S 1.6 (47 atoms): 679 s on 8 vCPUs (Intel Xeon).", "r²SCAN+rVV10 climbing elastic band in our DFT code, with a search for lower electronic states at its top, 14 runs (47 atoms): 735 to 6,273 s each on 16 vCPUs (AMD EPYC, AMD EPYC 9755, Intel Xeon).", "single points in our DFT code, with searches for lower electronic states, by r²SCAN+rVV10, rev-vdW-DF2, RPBE, 5 runs (1 to 47 atoms): 61 to 1,204 s each on 16 vCPUs (AMD EPYC, AMD EPYC 9755, Intel Xeon).", "HSE06+rVV10 single point in our DFT code, started from r²SCAN+rVV10's, with searches for lower electronic states, 3 runs (47 atoms): 33 to 41 s each on one H100.", "single points in our DFT code, with searches for lower electronic states, by r²SCAN+rVV10 (46 atoms): 144 s on 16 vCPUs (AMD EPYC).", "HSE06+rVV10 single point in our DFT code, started from r²SCAN+rVV10's, with searches for lower electronic states, 2 runs (1 to 46 atoms): 17 to 52 s each on one H200.", "r²SCAN+rVV10 relaxation of the solid metal in our DFT code (2 atoms): 21 s on 8 vCPUs (AMD EPYC)."]}